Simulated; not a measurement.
{"formula": "Ru3PtGa4", "space_group": "Pmmm", "property": "electric field gradients and quadrupole couplings", "method": {"name": "r²SCAN", "program": "dft", "known_error": "These runs use's own PAW data, which differ from the ground state's."}, "notes": ["The gradients are for atoms at rest. Vzz is the tensor's principal value of largest size. A coupling is the size of eQVzz/h, for the isotope's tabulated quadrupole moment Q (Stone, IAEA, INDC(NDS)-0833, 2021). A site's number counts its element's sites in the structure's order.", "Spin–orbit coupling is left out, which can move the gradients at and beside Pt. In our tests it moved some heavy elements' by next to nothing, and Bi's in Bi₂Se₃ by over half.", "We haven't compared a gradient at Pt with measurement, so the known error doesn't cover it."], "caution": "Some of these results are doubtful; see the notes after them.", "values": {"sites": {"Ru1": {"Vzz_1e21_V_per_m2": -1.33, "asymmetry": 0.24, "isotope": "101Ru", "quadrupole_coupling_size_MHz": 14.8, "highest_NQR_line_MHz": 4.4}, "Ru2": {"Vzz_1e21_V_per_m2": -1.2, "asymmetry": 0.17, "isotope": "101Ru", "quadrupole_coupling_size_MHz": 13.4, "highest_NQR_line_MHz": 3.98}, "Pt": {"Vzz_1e21_V_per_m2": 14.1, "asymmetry": 0.49, "Vzz_axis": "along a"}, "Ga1": {"Vzz_1e21_V_per_m2": 1.49, "asymmetry": 0.9, "isotope": "69Ga", "quadrupole_coupling_size_MHz": 6.17, "highest_NQR_line_MHz": 3.47}, "Ga2": {"Vzz_1e21_V_per_m2": 4.91, "asymmetry": 0.52, "isotope": "69Ga", "quadrupole_coupling_size_MHz": 20.3, "highest_NQR_line_MHz": 10.6}, "Ga3": {"Vzz_1e21_V_per_m2": 2.14, "asymmetry": 0.39, "isotope": "69Ga", "quadrupole_coupling_size_MHz": 8.85, "highest_NQR_line_MHz": 4.53}}}, "structure": {"cell": {"a": 3.073, "b": 4.213, "c": 8.479}, "sites": [["Ru", "1a", 0, 0, 0], ["Ru", "2r", 0, 0.5, 0.2572], ["Pt", "1c", 0, 0, 0.5], ["Ga", "1f", 0.5, 0.5, 0], ["Ga", "1h", 0.5, 0.5, 0.5], ["Ga", "2s", 0.5, 0, 0.2406]], "relaxed_in": "r²SCAN", "starting_structure": "a calculated one from the Alexandria database"}, "ground_state": {"method": "r²SCAN", "program": "dft", "energy_above_hull_meV_per_atom": 12, "magnetic_order": "none"}, "notes_on_the_results": {"notes": ["By Löwdin's projections in the DFT code, Pt's d orbitals hold 9.02 electrons, and dxy + dx²−y² − (dxz + dyz)/2 − dz² is −0.08, with z along the axis of Vzz. These counts move charge from anions to cations, so they compare only between sites with like neighbours, and to about 0.03 electron. A positive imbalance makes Vzz more positive, but uneven p orbitals, which aren't counted, often outweigh it.", "The gradient at Pt is what is left of large parts that cancel.", "At Ru1, Ru2, Ga1, Ga2 and Ga3, a coarser mesh of k-points may change the gradient by up to a quarter, or by 0.04 × 10²¹ V/m² where it is small.", "Where the asymmetry is near 1, Vzz's sign and axis say little.", "The remaining notes are on the crystal's structure and ground state.", "The crystal lies 12 meV per atom above another structure of this formula, one built by analogy with a form of Sc₄Ru₃Pt, in space group R-3m."]}, "run_times": {"this_property": ["r²SCAN single point with electric field gradients (8 atoms, 3,458 k-points): 1.7 min on 4 vCPUs (Intel Xeon).", "r²SCAN single point with electric field gradients on a coarser k-mesh as a check (8 atoms, 1,650 k-points): 58 s on 4 vCPUs (Intel Xeon).", "r²SCAN single point (8 atoms, 800 k-points): 29 s on 4 vCPUs (AMD EPYC).", "Together these used 13 vCPU-minutes."]}}